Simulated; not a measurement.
{"formula": "MoPd6In", "space_group": "P4/mmm", "property": "magnetic ground state among collinear orders", "method": {"name": "r²SCAN", "program": "dft", "known_error": "On metals with no moment on V to Ni or in an f shell in our tests, it told rightly whether a magnet has a net moment or is an antiferromagnet in 4 of 7, gave moments to 7 of 18 that have no magnetic order, and made weak magnets' moments several times too large. Its competing phases and elements may have used any of our builds. Put on one zero, their energies agreed within 0.13 meV per atom in nine of ten, but about one magnetic run in fifty ended in another state."}, "notes": ["The moments are spins alone, and a site's is that within a sphere whose radius is about 0.4 of its atom's shortest bond.", "r²SCAN can give a metal moments that are too large, or that the real one lacks, and can choose the wrong order."], "caution": "Some of these results are doubtful; see the notes after them.", "values": {"magnetic_order": "antiferromagnetic", "kind_of_order_is_decided_in_this_method": true, "net_moment_μB_per_formula_unit": 0.0, "site_moments_μB": {"Mo": [0.96, -0.96]}, "list_of_orders": [{"order": "the ground state's order (spins opposed in none of the Mo–Mo pairs at 3.95 Å and all at 7.93 Å)", "energy_meV_per_magnetic_atom": -8.7}, {"order": "parallel spins", "energy_meV_per_magnetic_atom": 0}, {"order": "spins opposed in all of the Mo–Mo pairs at 3.95 Å and all at 7.93 Å", "energy_meV_per_magnetic_atom": 0.2}, {"order": "spins opposed in all of the Mo–Mo pairs at 3.95 Å and none at 7.93 Å", "energy_meV_per_magnetic_atom": 4.5}]}, "structure": {"cell": {"a": 3.946, "c": 7.931}, "sites": [["Mo", "1a", 0, 0, 0], ["Pd", "1c", 0.5, 0.5, 0], ["Pd", "1d", 0.5, 0.5, 0.5], ["Pd", "4i", 0, 0.5, 0.2386], ["In", "1b", 0, 0, 0.5]], "relaxed_in": "r²SCAN", "starting_structure": "a calculated one from the Alexandria database"}, "ground_state": {"method": "r²SCAN", "program": "dft", "energy_above_hull_meV_per_atom": 28}, "notes_on_the_results": {"notes": ["By their coarse meshes of k-points, the list's energies can be several meV off.", "Spins are parallel out to 7.89 Å, and opposed in all of the Mo–Mo pairs at 7.93 Å and in none at 8.82 Å. The spins form alternating (001) layers, 7.9 Å apart.", "This is the lowest state found from seven collinear starts. The list's distances and energies, per Mo, are from rougher runs with fewer k-points, on the structure relaxed from parallel spins. With the full k-points, and relaxed only where that promised a gain, this state lies 6.5 meV per Mo below parallel spins. Relaxing this order promised next to no gain, so its structure is the one to which the parallel start relaxed. The list leaves out further states, from +62 up."]}}